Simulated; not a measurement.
{"formula": "BaVMoO6", "space_group": "C2", "property": "magnetic ordering temperature, exchange couplings and magnons", "method": {"name": "r²SCAN+U (U = 1 eV on V and 2.7 eV on Mo) fit to collinear orders' energies, with a classical Monte Carlo", "program": "The DFT code and UppASD 6.0.2", "known_error": "On oxides and fluorides with a U it was mostly too low, and came within a quarter of the measured ordering temperature for 7 of 9 in our first test but only 1 of 11 in a second, where it gave 0.1 to 2 times the measured one, and it was far too high for a ferromagnetic iodide."}, "notes": ["These values belong to the calculated collinear order, which may well not be the real one, and another order would have others.", "The couplings are from the energies of collinear orders, with the relaxed crystal held. 20 runs were made, in cells of up to 36 atoms. The k-meshes have 18 to 45 points.", "The Curie–Weiss temperature is much rougher than an ordering temperature, and can have the wrong sign where couplings compete.", "A coupling's neighbours are the number of such pairs that an atom of its first site has, on average.", "With the same couplings, quantum spins S would have mean-field and Curie–Weiss temperatures (S + 1)/S times as large as these classical ones.", "With a U the couplings and magnons may still be too strong. Classical spins order too low, which can hide that in the temperature.", "The remaining notes are on the crystal's structure and ground state.", "r²SCAN+U can choose the wrong magnetic order, or give one to a crystal that really has none.", "A U can give moments to a compound with one d electron that really has none, as it does the metal SrVO₃, and VO₂, whose ions really pair."], "caution": "The crystal's structure or ground state is in some doubt; see the notes after the results.", "structure": {"cell": {"a": 5.072, "b": 9.17, "c": 5.65, "beta": 92.17}, "sites": [["Ba", "2a", 0, 0, 0], ["V", "2b", 0, 0.3418, 0.5], ["Mo", "2b", 0, 0.6654, 0.5], ["O", "4c", 0.109, 0.5036, 0.3135], ["O", "4c", 0.2091, 0.2042, 0.2986], ["O", "4c", 0.2083, 0.7986, 0.3056]], "relaxed_in": "r²SCAN+U (U = 1 eV on V and 2.7 eV on Mo)", "starting_structure": "a calculated one from the Alexandria database"}, "values": {"curie_temperature_K": 22, "mean_field_temperature_K": 35, "curie_weiss_temperature_K": 35, "model_keeps_the_order": true, "magnon_bandwidth_meV": 27, "spin_wave_stiffness_meV_Å2": 49, "exchange_stiffness_pJ_per_m": 0.15, "mean_spins_with_what_they_induce_μB": {"V": 1.0}, "chief_couplings": [{"pair": "V–V", "distance_Å": 5.07, "neighbours": 2, "J_meV": 1.47}, {"pair": "V–V", "distance_Å": 5.24, "neighbours": 4, "J_meV": 1.45}, {"pair": "V–V", "distance_Å": 5.65, "neighbours": 2, "J_meV": 0.02}, {"pair": "V–V", "distance_Å": 7.64, "neighbours": 4, "J_meV": 0.03}, {"pair": "V–V", "distance_Å": 7.73, "neighbours": 2, "J_meV": 0.03}, {"pair": "V–V", "distance_Å": 7.78, "neighbours": 4, "J_meV": 0.01}]}, "ground_state": {"method": "r²SCAN+U", "program": "dft", "energy_above_hull_meV_per_atom": 91, "magnetic_order": "ferromagnetic", "kind_of_order_is_decided_in_this_method": false}, "notes_on_the_results": {"notes": ["They are fitted to E = −Σ J e·e over pairs of unit vectors, so a positive J favours parallel spins. There are 7 couplings, out to 7.8 Å, which take in those of longer bonds. Of the couplings, 1 is too small to tell from none, and taken as none. The fit misses the energies by 0.02 meV per spin, where those energies span 6.0 meV per spin.", "All of one atom's couplings add up to: V +9.01 meV.", "In the model this order is stable against every small turn, so no spiral, canting or other order lies lower.", "The magnons are from linear spin-wave theory without anisotropy. Their stiffness is the geometric mean of three principal values that run from 8.3 to 130 meV Å².", "The remaining notes are on the crystal's structure and ground state.", "The magnetic order is undecided, since the lowest states are too close to rank with confidence.", "The gap depends on the order: in r²SCAN+U and on the same k-points, another state, with opposed spins and no net moment, has a gap that is 0.07 eV wider."]}, "run_times": {"this_property": ["r²SCAN+U single point, 6 runs (18 atoms, spin-polarised): from 22 s to 58 s (both of those: 36 k-points) on 4 vCPUs (AMD EPYC), summing to 3.5 min.", "r²SCAN+U single point, 14 runs (spin-polarised): from 12 s (18 atoms, 36 k-points) to 36 s (36 atoms, 24 k-points) on 16 vCPUs (AMD EPYC), summing to 5.2 min.", "UppASD, classical Heisenberg Monte Carlo temperature scan with the model's ground state and spin waves (1 spin and 9 couplings per cell, supercells of some thousands of spins): 21 s on 16 vCPUs (AMD EPYC).", "Together these used 1.7 vCPU-hours."]}}